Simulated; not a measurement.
{"formula": "Rb2Pb(SeO4)2", "space_group": "R-3m", "property": "Bader charges", "method": {"name": "r²SCAN, with Bader's analysis of the density", "program": "our DFT code", "known_error": "In our tests on over 100 crystals, our DFT code's and VASP's mean charges of an element differed by 0.01 e in the median, and by about 0.3 e at most, in perchlorates, where our DFT code's match a calculation with all the electrons."}, "notes": ["A Bader charge is not an oxidation state: in a salt it's usually smaller, and in an alloy it also counts how the atoms share the space.", "Our own script averages the atoms' charges, and gives any maximum of the density on a bond between two like atoms of a non-metal or metalloid to those atoms.", "The values leave out spin–orbit coupling.", "The remaining notes are on the crystal's structure and ground state.", "The gap in r²SCAN is typically 20 to 30% too narrow, by our tests.", "With spin–orbit coupling a gap in r²SCAN is usually too narrow, so it needn't be nearer the real one than the gap without."], "structure": {"cell": {"a": 5.783, "c": 21.987}, "sites": [["Rb", "6c", 0, 0, 0.1988], ["Pb", "3a", 0, 0, 0], ["Se", "6c", 0, 0, 0.3975], ["O", "6c", 0, 0, 0.3232], ["O", "18h", 0.1556, 0.8444, 0.5771]], "relaxed_in": "r²SCAN", "starting_structure": "a calculated one from the Materials Cloud three-dimensional crystals database, as copied in the data set Massive Atomic Diversity"}, "values": {"mean_charges_e": {"Rb": 0.89, "Pb": 1.55, "Se": 2.95, "O": -1.15}, "mean_basin_volumes_Å3": {"Rb": 23.3, "Pb": 21.9, "Se": 8.2, "O": 15.9}}, "ground_state": {"method": "r²SCAN", "program": "our DFT code", "energy_above_hull_meV_per_atom": 0, "magnetic_order": "none"}, "run_times": {"this_property": ["Our DFT code, r²SCAN single point with Bader charges (13 atoms, 196 k-points): 14 s on 4 vCPUs (AMD EPYC)."]}}